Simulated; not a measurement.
{"formula": "SrCu2GeS4", "space_group": "C2", "property": "electric field gradients and quadrupole couplings", "method": {"name": "r²SCAN", "program": "dft", "known_error": "In our tests on 74 crystals, 83 quadrupole couplings of various elements lay typically 10% from the measured ones, and within 25% four times in five, though small ones can be far off."}, "notes": ["The gradients are for atoms at rest. Vzz is the tensor's principal value of largest size. A coupling is the size of eQVzz/h, for the isotope's tabulated quadrupole moment Q (Stone, IAEA, INDC(NDS)-0833, 2021). A site's number counts its element's sites in the structure's order.", "The remaining notes are on the crystal's structure and ground state.", "r²SCAN puts Cu's and Ag's filled d levels too high, so such a compound's gap is typically 0.6 to 1.1 eV too narrow, and can close."], "caution": "Some of these results are doubtful; see the notes after them.", "values": {"sites": {"Sr": {"Vzz_1e21_V_per_m2": 2.82, "asymmetry": 1.0, "isotope": "87Sr", "quadrupole_coupling_size_MHz": 20.8, "highest_NQR_line_MHz": 3.17}, "Cu": {"Vzz_1e21_V_per_m2": 8.61, "asymmetry": 0.64, "Vzz_axis": "at 85° to its shortest bond (to S)", "isotope": "63Cu", "quadrupole_coupling_size_MHz": 45.8, "highest_NQR_line_MHz": 24.4}, "Ge": {"Vzz_1e21_V_per_m2": 1.66, "asymmetry": 0.15, "isotope": "73Ge", "quadrupole_coupling_size_MHz": 7.87, "highest_NQR_line_MHz": 1.31}, "S1": {"Vzz_1e21_V_per_m2": 13.0, "asymmetry": 0.39, "isotope": "33S", "quadrupole_coupling_size_MHz": 21.8, "highest_NQR_line_MHz": 11.2}, "S2": {"Vzz_1e21_V_per_m2": 12.2, "asymmetry": 0.55, "isotope": "33S", "quadrupole_coupling_size_MHz": 20.4, "highest_NQR_line_MHz": 10.7}}}, "structure": {"cell": {"a": 10.274, "b": 6.196, "c": 7.14, "beta": 131.76}, "sites": [["Sr", "2a", 0, 0, 0], ["Cu", "4c", 0.1915, 0.9521, 0.6235], ["Ge", "2b", 0, 0.5046, 0.5], ["S", "4c", 0.1649, 0.7196, 0.8349], ["S", "4c", 0.1693, 0.2846, 0.4922]], "relaxed_in": "r²SCAN", "starting_structure": "a calculated one from the Alexandria database"}, "ground_state": {"method": "r²SCAN", "program": "dft", "energy_above_hull_meV_per_atom": 38, "magnetic_order": "none"}, "notes_on_the_results": {"notes": ["By Löwdin's projections, Cu's d orbitals hold 9.80 electrons, and dxy + dx²−y² − (dxz + dyz)/2 − dz² is −0.06, with z along the axis of Vzz. These counts move charge from anions to cations, so they compare only between sites with like neighbours, and to about 0.03 electron. A positive imbalance makes Vzz more positive, but uneven p orbitals, which aren't counted, often outweigh it.", "Where the asymmetry is near 1, Vzz's sign and axis say little.", "The remaining notes are on the crystal's structure and ground state.", "The crystal lies 38 meV per atom above another structure of this formula, one from the Materials Project in space group P3_221."]}, "run_times": {"this_property": ["r²SCAN single point with electric field gradients (8 atoms, 240 k-points): 24 s on 4 vCPUs (Intel Xeon).", "r²SCAN single point (8 atoms, 240 k-points): 30 s on 4 vCPUs (Intel Xeon).", "Together these used 3.6 vCPU-minutes."]}}